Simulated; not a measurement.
{"formula": "Ag2PbHgCl6", "space_group": "R3", "property": "refractive index and optical absorption", "method": {"name": "r²SCAN+rVV10 by independent particles, moved to HSE06's gap, without excitons, local fields, phonons or spin–orbit coupling", "program": "dft", "known_error": "In our tests on 54 crystals with direct gaps over 1.2 eV, it missed the refractive index measured below the gap by 3% on average, while Abbe numbers were about a quarter too high, and absorption near the edge was often only half the measured."}, "notes": ["If p, d or f levels of Pb and Hg form a band edge, spin–orbit coupling mixes them, which can brighten a weak or forbidden transition, though not one that parity forbids.", "The onsets share the error of HSE06's gap. In our tests on 80 compounds of Cu or Ag, HSE06 missed the measured gap by 0.35 eV on average, and was usually too narrow.", "In our tests on five halides of Tl or Pb, HSE06's gap with the coupling was 0.4 to 1.0 eV narrower than the measured one.", "Coordinates of k are in the reciprocal axes of the conventional cell.", "The remaining notes are on the crystal's structure and ground state.", "r²SCAN+rVV10 puts Cu's and Ag's filled d levels too high, so such a compound's gap is typically 1 to 2 eV too narrow, and can close."], "caution": "Some of these results are doubtful; see the notes after them.", "structure": {"cell": {"a": 6.921, "c": 18.58}, "sites": [["Ag", "3a", 0, 0, 0], ["Ag", "3a", 0, 0, 0.4936], ["Pb", "3a", 0, 0, 0.1982], ["Hg", "3a", 0, 0, 0.6956], ["Cl", "9b", 0.0213, 0.7121, 0.5985], ["Cl", "9b", 0.0132, 0.3436, 0.7608]], "relaxed_in": "r²SCAN+rVV10", "starting_structure": "a calculated one from the Alexandria database"}, "values": {"refractive_index_at_long_wavelengths": 2.05, "electronic_permittivity": 4.18, "refractive_index_at_589_nm": 2.12, "refractive_index_at_589_nm_by_polarisation": {"across c": 2.14, "along c": 2.1}, "birefringence_at_long_wavelengths": 0.035, "birefringence_at_589_nm": 0.044, "abbe_number": 16, "onset_of_direct_absorption_at_1_per_μm_eV": 3.28, "onset_above_band_gap_eV": 0.28, "onset_of_direct_absorption_at_10_per_μm_eV": 3.84, "direct_absorption_at_589_nm_per_μm": 0, "efficiency_of_an_ideal_solar_cell_0.5_μm_thick_by_direct_absorption_percent": 2.1}, "ground_state": {"method": "r²SCAN+rVV10", "program": "dft", "energy_above_hull_meV_per_atom": 47, "magnetic_order": "none"}, "notes_on_the_results": {"notes": ["Every transition is moved up by 1.04 eV, which makes the least direct gap 3.28 eV, as in HSE06. The band gap in HSE06 is 3.00 eV, and without phonons nothing is absorbed between the two.", "The transition across r²SCAN+rVV10's least direct gap, at a point near k = (0.13, −0.11, 0.27), is weak: its Kane energy 2|p|²/m is 0.05 eV, as a mean over polarisations (0.07 across c and 0.01 along c). No transition at that point up to 3.0 eV higher has a mean Kane energy of 1 eV.", "Up to 10 eV, the mean ε₂, smoothed by 0.1 eV, has peaks of 2.0 at 4.1 eV, 4.8 at 6.0 eV and 4.4 at 7.1 eV.", "Sunlight (AM1.5G) offers 1.9 mA/cm² above the band gap of 3.00 eV, of which a film 500 nm thick on a mirror, with no reflection at its front, absorbs 0.9 by direct transitions. With only the radiative loss of a perfect absorber with that gap, a film's efficiency would be 2.1%.", "Spin–orbit coupling, which is left out, narrows the least direct gap by 0.13 eV, and may move the onsets by as much."]}, "run_times": {"this_property": ["HSE06 single point with band energies (10 atoms, 50 k-points, bands at 3 k-points): 48 s on 16 vCPUs (Intel Xeon).", "r²SCAN+rVV10 single point with independent-particle optics (10 atoms, 4×4×4 k-mesh, 104 bands, k·p interpolation between the k-points): 50 s on 4 vCPUs (Intel Xeon).", "r²SCAN+rVV10 single point with independent-particle optics (10 atoms, 4×4×4 k-mesh, 1 k-point for the optics, 19 empty bands): 63 s on 4 vCPUs (Intel Xeon).", "Together these used 20 vCPU-minutes."]}}